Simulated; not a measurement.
{"formula": "CuAsO4", "space_group": "I-4", "property": "effective masses", "method": {"name": "r²SCAN without spin–orbit coupling or phonons, as the bare bands' conductivity masses, averaged over each edge's carriers at 300 K", "program": "The DFT code and BoltzTraP2 26.3.1"}, "notes": ["A carrier's mass is the harmonic mean over directions.", "The distance to the next band is the least at one k-point, among the states within 0.1 eV of the edge.", "Coordinates of k are in the reciprocal axes of the conventional cell.", "The remaining notes are on the crystal's structure and ground state.", "In our tests on oxides and fluorides of Cu or Ag that is beyond divalent, the gap in r²SCAN was typically 45 to 65% narrower than HSE06's, which may itself be too wide."], "caution": "Some of these results are doubtful; see the notes after them.", "structure": {"cell": {"a": 5.628, "c": 4.828}, "sites": [["Cu", "2a", 0, 0, 0], ["As", "2c", 0, 0.5, 0.25], ["O", "8g", 0.132, 0.2944, 0.043]], "relaxed_in": "r²SCAN", "starting_structure": "a calculated one from the Alexandria database"}, "values": {"electron_mass_mₑ": 11, "electron_masses_by_direction_mₑ": {"in the ab plane": 10, "along c": 16}, "electron_density_of_states_mass_mₑ": 16, "effective_density_of_conduction_states_at_300_K_per_cm3": 1.6e+21, "conduction_bottom_at": "near k = (0.07, 0.44, 0)", "distance_to_the_next_conduction_band_eV": 3.1, "hole_mass_mₑ": 2.9, "hole_masses_by_direction_mₑ": {"in the ab plane": 2.4, "along c": 5.3}, "hole_density_of_states_mass_mₑ": 4.8, "effective_density_of_valence_states_at_300_K_per_cm3": 2.6e+20, "valence_top_at": "zone-boundary point k = (1, 0, 0)", "distance_to_the_next_valence_band_eV": 0.0}, "ground_state": {"method": "r²SCAN", "program": "dft", "energy_above_hull_meV_per_atom": 124, "magnetic_order": "none"}, "notes_on_the_results": {"notes": ["Two bands meet at the valence top, to within 5 meV.", "The gap of these bands, 1.00 eV, is well under HSE06's with spin–orbit coupling, 2.37, but HSE06 can overstate the gaps of such compounds, so either may be the nearer.", "The remaining notes are on the crystal's structure and ground state.", "Another structure of this formula, one built by analogy with a form of AuAsO₄, in space group C2/c, lies 66 meV per atom below the crystal."], "on_the_method": {"known_error": "We have no test on bands as narrow as its electrons', whose masses depend strongly on the functional, and whose real carriers often hop as small polarons."}}, "run_times": {"this_property": ["r²SCAN single point with band energies, 6 runs (6 atoms, 108 k-points): from 4 s (bands at 1 k-point) to 18 s (bands at 286 k-points) on 4 vCPUs (Intel Xeon), summing to 76 s.", "BoltzTraP2, band interpolation and Boltzmann transport (6 atoms, 3 bands, 435 irreducible k-points): 9 s on 4 vCPUs (Intel Xeon).", "Together these used 5.7 vCPU-minutes."]}}